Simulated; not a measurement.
{"formula": "PtS", "space_group": "P4_2/m", "property": "point defect", "of": {"defect": "Cl on S's site"}, "method": {"name": "r²SCAN supercell at one k-point, searched from several starting structures in PBEsol, corrected for its size, and set against HSE06's band edges", "program": "VASP 6.6.1, with our DFT code for the band edges and the permittivity, and pydefect 0.10.1 for the correction", "known_error": "Twenty donors' levels were 0.15 eV from measured ones on average, but the seven deeper than 0.1 eV were 0.4 off and the worst 1.4; formation energies were 0.5 eV off for Schottky and Frenkel pairs, nearly all in halides, and a like calculation of neutral oxygen vacancies was 0.8 eV off."}, "notes": ["Charges from +1 to −1 were calculated, in a supercell of 64 atoms whose images lie 11.3 Å apart. There, at one mean-value k-point, away from Γ, VASP relaxed eight defect structures with PBEsol, and then, with r²SCAN, the best at each charge that the defect held. A relaxation stops, often at its first step in the second functional, once it is predicted to gain under 4 meV more in the first or 8 meV in the second, and that gain is counted. One that runs out of steps may have up to 50 meV left. The size correction (after Kumagai and Oba) uses a static permittivity of 15.3 to 15.9 by axis, from our DFT code's perturbation theory with r²SCAN. That functional gives this crystal a direct gap of only 0.54 eV, so the permittivity is a rough one, from a coarse k-mesh that avoids the points of high symmetry.", "Cl₂ is taken as no richer than at 1000 K and 1 bar, and all else is at 0 K.", "Only the nearest neighbours are listed, so longer bonds may be left out.", "The remaining notes are on the crystal's structure and ground state.", "A real form can lie above another if it is made at high pressure or temperature. DFT can also misrank two forms, as r²SCAN puts rutile above anatase, and hcp Co above bcc."], "caution": "Some of these results are doubtful; see the notes after them.", "structure": {"cell": {"a": 6.45, "c": 6.616}, "sites": [["Pt", "2c", 0, 0.5, 0], ["Pt", "2e", 0, 0, 0.25], ["Pt", "4j", 0.4709, 0.2556, 0], ["S", "8k", 0.1937, 0.3072, 0.2269]], "relaxed_in": "r²SCAN", "starting_structure": "a calculated one from the Materials Project"}, "values": {"host_band_gap_eV": 1.25, "stable_charges": [1, 0], "transition_levels": [{"charges": "+1/0", "above_valence_band_eV": 1.21, "below_conduction_band_eV": 0.04, "kind": "shallow donor"}], "formation_energy_with_fermi_level_at_valence_band_top_eV": {"+1": 0.66, "0": 1.87}, "formation_energy_with_fermi_level_in_mid_gap_eV": 1.29, "growth_for_these_energies": {"favours_the_defect": "most", "chemical_potentials_from_elements_at_0_K_eV": {"Cl": -1.2, "S": -1.02}, "in_equilibrium_with": ["Cl₂ gas at 1000 K and 1 bar", "elemental Pt"]}}, "ground_state": {"method": "r²SCAN", "program": "our DFT code", "energy_above_hull_meV_per_atom": 36, "magnetic_order": "none"}, "notes_on_the_results": {"notes": ["Aligned by the mean electrostatic potential, HSE06's valence-band top lies 0.56 eV below r²SCAN's, and its conduction-band bottom 0.30 eV above r²SCAN's, whose gap is 0.39 eV with the supercell's settings. These values leave out spin–orbit coupling, which narrows the ground state's gap by 0.07 eV. Unless it is said below, a deep level stays put while those edges move, so its depth changes by that edge's shift.", "The level (+1/0) is shallow: no deeper state of its electron was found by a search that began in PBEsol, and a hydrogen-like model with a calculated band mass of 0.69 free-electron masses binds it by roughly 0.039 eV.", "At a charge of +1, it has 4 Pt at 2.40 to 2.46 Å, where S had 4 Pt at 2.32 to 2.36 Å.", "This method can miss carriers that trap themselves on low-spin Co in its oxides, so it may miss one on Pt here, and a shallow level may in truth be deep. At a charge of −1 the extra electrons spread widely from each of the search's usual starting structures that settled in PBEsol, whose conduction band lies too low. So four distorted starting structures were relaxed again at a k-point where that band lies 0.26 eV higher. None gave a settled structure with those electrons localised in the gap. A DX centre isn't ruled out.", "These further numbers aren't settled. A state at a charge of 0 isn't counted, since some of the charge is in a band. If it is counted, then by r²SCAN's own states, at +1 and 0, (+1/0) lies 0.11 eV inside the conduction band. A carrier in a wide orbital is counted from its band edge there, and moves with it from r²SCAN to HSE06. The energy of so spread an electron depends on the cell. At its one k-point, the perfect crystal's lowest empty level lies 0.31 eV above the conduction-band bottom.", "The remaining notes are on the crystal's structure and ground state.", "The crystal lies 36 meV per atom above another structure of this formula, a measured one (COD 1011334) in space group P4_2/mmc.", "In r²SCAN, a gap as narrow as this crystal's is often half the real one, or less."]}, "run_times": {"this_property": ["Our DFT code, r²SCAN single point (16 atoms, 36 k-points): 6 s on 4 vCPUs (AMD EPYC).", "Our DFT code, HSE06 single point with band energies (16 atoms, 54 k-points, bands at 5 k-points): 1.7 min on 16 vCPUs (AMD EPYC).", "Our DFT code, r²SCAN single point with band energies (16 atoms, 5×5×5 k-mesh, bands at 4 k-points): 14 s on 4 vCPUs (AMD EPYC).", "Our DFT code, r²SCAN DFPT permittivity and Born charges with their ground state (16 atoms, 32 k-points): 2.5 min on 16 vCPUs (AMD EPYC).", "Our DFT code, r²SCAN DFPT Γ-point phonons with their ground state (16 atoms, 32 k-points): 10 min on 16 vCPUs (AMD EPYC).", "pydefect, finite-size charge corrections, 7 runs: 1 to 3 s each on 4 vCPUs, summing to 13 s.", "Its runs, timed or not, include those on the perfect crystal, and any on an element, but not those behind its hull of competing phases."]}}